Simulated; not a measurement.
{"formula": "Zr2V2FeCo", "space_group": "Amm2", "property": "relaxed structure and formation energy", "method": {"name": "r²SCAN", "program": "dft", "known_error": "On magnetic metals in our tests, it missed measured formation enthalpies by 0.08 eV per atom and volumes by 2% on average. Its competing phases and elements may have used any of our builds. Put on one zero, their energies agreed within 0.13 meV per atom in nine of ten, but about one magnetic run in fifty ended in another state."}, "notes": ["A learned potential took the relaxation's first steps, and DFT finished it. No distortion of lower symmetry was looked for, except any that an order of spins or orbitals brings, so the crystal may be unstable against one.", "The hull is built from a list of measured and predicted phases of these elements, in the same method. Most of those were relaxed by a learned potential and then loosely by DFT, which in a few left the potential's cell as it was.", "In our tests the cohesive energies of 22 transition metals missed by 0.4 eV per atom on average, and a compound carries its elements' errors in proportion.", "The states at the Fermi level are averaged over about 0.1 eV.", "A label such as Zr1 counts that element's sites, in the structure's order.", "Our list of phases has no other structure of this formula, so none was compared.", "r²SCAN puts the magnetic metals Cr, Fe and Co too low in energy beside many of their compounds, so one that has been made can seem unstable, most of all where that element is among its competing phases. In our tests, the formation energies of CoSb, Co₂P, Zr₂Co, HfCo₂, FeGe, FeSi and Cr₃Si lay about 0.1 to 0.2 eV per atom above measured ones, but those of Pt's alloys with Cr or Fe (CrPt₃, FePt, FePt₃ and Fe₃Pt) lay about as far below.", "r²SCAN can give a metal moments that are too large, or that the real one lacks, and can choose the wrong order."], "values": {"formation_energy_eV_per_atom": -0.109, "energy_above_hull_meV_per_atom": 52, "cohesive_energy_eV_per_atom": 5.13, "band_gap_eV": 0.0, "states_at_fermi_level_per_eV_per_atom": 0.87, "unenhanced_sommerfeld_coefficient_mJ_per_K2_per_mol_of_atoms": 2.06, "density_g_per_cm3": 7.11, "volume_Å3_per_atom": 15.54, "magnetic_order": "antiferromagnetic", "kind_of_order_is_decided_in_this_method": true, "net_moment_μB_per_formula_unit": 0.0, "dimensions_of_bonding": 3, "is_polar": true, "nearest_neighbours_Å": {"V–Fe": 2.43, "V–V": 2.49, "Fe–Co": 2.51, "Zr–Co": 2.84}, "neighbours": {"Zr1": "2 Co at 2.84 Å, 7 V at 2.90 to 3.06 Å, 3 Fe (1 at 2.99 and 2 at 3.01 Å) and 4 Zr (1 at 3.09, 2 at 3.13 and 1 at 3.26 Å)", "Zr2": "4 Co (2 at 2.90 and 2 at 3.02 Å), 5 V (1 at 2.94, 2 at 2.98 and 2 at 3.00 Å), 3 Fe (1 at 2.95 and 2 at 3.03 Å) and 4 Zr (1 at 3.00, 1 at 3.09 and 2 at 3.13 Å)", "V1 and V3": "4 V at 2.49 to 2.62 Å, 2 Fe at 2.58 to 2.59 Å and 6 Zr at 2.94 to 3.06 Å [icosahedron]", "V2": "2 Fe at 2.43 Å, 4 Co (2 at 2.54 and 2 at 2.57 Å) and 6 Zr (2 at 2.90 and 4 at 3.00 Å) [icosahedron]", "Fe": "4 V (1 at 2.43, 1 at 2.58 and 2 at 2.59 Å), 2 Co at 2.51 Å and 6 Zr at 2.95 to 3.03 Å [icosahedron]", "Co": "2 Fe at 2.51 Å, 2 V at 2.54 and 2.57 Å, 2 Co at 2.57 and 2.62 Å and 6 Zr (2 at 2.84, 2 at 2.90 and 2 at 3.02 Å) [icosahedron]"}, "shortest_distances_of_other_pairs_Å": {"Fe–Fe": 3.97}, "lowest_mixture_of_other_formulas": [{"formula": "ZrCo", "space_group": "Pm-3m", "share_of_atoms": 0.333, "formation_energy_eV_per_atom": -0.318, "structure_is_from": "the Materials Project"}, {"formula": "V3Fe", "space_group": "P4/mmm", "share_of_atoms": 0.333, "formation_energy_eV_per_atom": -0.085, "structure_is_by_analogy": true}, {"formula": "ZrVFe", "space_group": "Imma", "share_of_atoms": 0.25, "formation_energy_eV_per_atom": -0.107, "structure_is_from": "Alexandria"}, {"formula": "Zr", "share_of_atoms": 0.083}], "energy_above_that_mixture_meV_per_atom": 52}, "structure": {"cell": {"a": 8.166, "b": 5.189, "c": 8.801}, "sites": [["Zr", "4c", 0.1994, 0, 0], ["Zr", "4c", 0.3162, 0, 0.3334], ["V", "2a", 0, 0, 0.493], ["V", "2b", 0.5, 0, 0.8243], ["V", "4d", 0, 0.2493, 0.251], ["Fe", "4c", 0.2572, 0, 0.6642], ["Co", "4e", 0.5, 0.2475, 0.0733]], "relaxed_in": "r²SCAN", "before_relaxation": {"source": "a calculated one, made by putting other elements into a structure from the Materials Project or the Crystallography Open Database and relaxing it with the learned potential PET-OMat", "space_group": "Amm2", "cell": {"a": 8.239, "b": 5.176, "c": 8.553}, "sites": [["Zr", "4c", 0.1987, 0, 0], ["Zr", "4c", 0.3177, 0, 0.3345], ["V", "2a", 0, 0, 0.501], ["V", "2b", 0.5, 0, 0.8146], ["V", "4d", 0, 0.2489, 0.2517], ["Fe", "4c", 0.2523, 0, 0.6683], ["Co", "4e", 0.5, 0.2471, 0.0706]]}}, "notes_on_the_results": {"notes": ["The formation energy is relative to ω-Zr (lower in r²SCAN than its usual form), bcc V, ferromagnetic bcc Fe and ferromagnetic fcc Co (lower in r²SCAN than its usual form)."]}, "run_times": {"relaxation_and_ground_state": ["The learned potential PET-OMat, first guess at the structure, which DFT may not use (12 atoms): 10 s on 4 vCPUs (AMD EPYC).", "r²SCAN single point (12 atoms, 48 k-points, spin-polarised): 64 s on 4 vCPUs (AMD EPYC).", "r²SCAN single point (12 atoms, 240 k-points, spin-polarised, light settings): 4.9 min on 16 vCPUs (AMD EPYC).", "r²SCAN relaxation, 4 runs (spin-polarised): from 50 s (12 atoms, 240 k-points, 6 steps) to 86 s (24 atoms, 120 k-points, 6 steps) on 16 vCPUs (AMD EPYC), summing to 4.3 min.", "r²SCAN single point (12 atoms, 256 k-points, light settings): 21 s on 4 vCPUs (AMD EPYC).", "r²SCAN single point, 28 runs (spin-polarised): from 14 s (12 atoms, 256 k-points, light settings) to 1.7 min (12 atoms, 240 k-points, light settings) on 16 vCPUs, summing to 22 min.", "r²SCAN single point with band energies (24 atoms, 240 k-points, bands at 135 k-points, spin-polarised): 3.0 min on 16 vCPUs (AMD EPYC).", "Together these used 9.1 vCPU-hours."]}}